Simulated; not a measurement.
{"formula": "K4BeP2", "space_group": "R-3m", "property": "Seebeck coefficient against doping and temperature", "of": {"carriers": "holes"}, "method": {"name": "Boltzmann equation at a constant relaxation time, on HSE06's bands with spin–orbit coupling, as our own script fitted them to its levels and r²SCAN's", "program": "The DFT code and BoltzTraP2 26.3.1", "known_error": "In our only tests with gaps over 1 eV in r²SCAN, on three oxides and TiCoSb, whose gaps reach 2.2 eV, it fell short of all 14 measured coefficients, typically by a third. Our checks add no k-points between the lines that a note describes, so a value can occasionally be off by several times what they show, above all where many bands cross near an edge, as in a supercell."}, "notes": ["Each mass is that of one parabolic band with as many holes and the same conductivity or Seebeck coefficient.", "The values without an axis are for grains of all orientations side by side.", "While one sign of carrier conducts, the coefficient depends on how the relaxation time changes with energy, and not on its length. The second set of values has scattering in proportion to the density of states, which in doped crystals missed measurements by more, nearly always falling short, and sometimes had the wrong sign.", "Doping only moves the Fermi level in the static crystal's bands, which is crude at 10²¹ per cm³. Phonon drag and polarons are left out, and whether the crystal can be so doped or so heated isn't calculated.", "The remaining notes are on the crystal's structure and ground state.", "The gap in r²SCAN+rVV10 is typically 20 to 30% too narrow, by our tests."], "caution": "Some of these results are doubtful; see the notes after them.", "values": {"net_doping_per_cm3": [1e+18, 1e+19, 1e+20, 1e+21], "seebeck_coefficient_microvolt_per_K": {"300 K": [780, 582, 384, 184], "600 K": [817, 619, 420, 219], "900 K": [832, 634, 435, 234]}, "seebeck_coefficient_with_scattering_by_density_of_states_microvolt_per_K": {"300 K": [802, 604, 406, 217], "600 K": [872, 673, 475, 277], "900 K": [873, 684, 486, 284]}, "seebeck_coefficient_by_axis_microvolt_per_K": {"a": {"300 K": [781, 582, 384, 185], "600 K": [819, 620, 422, 221], "900 K": [834, 635, 437, 235]}, "c": {"300 K": [779, 580, 381, 172], "600 K": [788, 589, 390, 184], "900 K": [803, 606, 407, 204]}}, "conductivity_over_relaxation_time_1e18_per_ohm_m_s": {"300 K": [0.0062, 0.062, 0.61, 5.7], "600 K": [0.0046, 0.046, 0.46, 4.4], "900 K": [0.0039, 0.039, 0.39, 3.8]}, "conductivity_over_relaxation_time_by_axis_1e18_per_ohm_m_s": {"a": {"300 K": [0.0086, 0.086, 0.85, 7.9], "600 K": [0.0065, 0.065, 0.65, 6.2], "900 K": [0.0056, 0.056, 0.56, 5.4]}, "c": {"300 K": [0.0013, 0.013, 0.13, 1.2], "600 K": [0.00083, 0.0083, 0.082, 0.75], "900 K": [0.00061, 0.0061, 0.061, 0.56]}}, "fermi_level_below_the_valence_band_top_eV": {"300 K": [-0.19, -0.13, -0.07, 0.0], "600 K": [-0.42, -0.3, -0.18, -0.05], "900 K": [-0.65, -0.47, -0.29, -0.1]}, "conductivity_mass_in_electron_masses": {"300 K": [4.6, 4.6, 4.6, 5.0], "600 K": [6.1, 6.1, 6.1, 6.4], "900 K": [7.2, 7.2, 7.2, 7.5]}, "seebeck_mass_in_electron_masses": {"300 K": [9.2, 9.2, 9.2, 8.3], "600 K": [6.1, 6.1, 6.1, 5.6], "900 K": [4.6, 4.6, 4.6, 4.3]}, "highest_power_factor_over_relaxation_time_1e10_W_per_m_K2_s": {"300 K": 19, "600 K": 21, "900 K": 21}, "doping_at_that_power_factor_per_cm3": {"300 K": 9e+20, "600 K": 1e+21, "900 K": 1e+21}, "seebeck_coefficient_at_that_power_factor_microvolt_per_K": {"300 K": 191, "600 K": 219, "900 K": 234}, "gap_of_these_bands_eV": 1.89}, "structure": {"cell": {"a": 5.529, "c": 25.056}, "sites": [["K", "6c", 0, 0, 0.2085], ["K", "6c", 0, 0, 0.3761], ["Be", "3a", 0, 0, 0], ["P", "6c", 0, 0, 0.0791]], "relaxed_in": "r²SCAN+rVV10", "starting_structure": "a measured one from the Crystallography Open Database"}, "ground_state": {"method": "r²SCAN+rVV10", "program": "dft", "energy_above_hull_meV_per_atom": 0, "magnetic_order": "none"}, "notes_on_the_results": {"notes": ["The bands are r²SCAN's, corrected by a fit to HSE06's own levels at 53 k-points. Near the edges the fit misses a point that is left out of it by about 1 meV, on average.", "The bands have a gap of 1.89 eV, against a gap of 1.61 eV in r²SCAN with spin–orbit coupling.", "Within 0.3 eV of their top, the valence bands have maxima at the zone-boundary point k = (0.5, 0, 0.5) (3 valleys) and at Γ (one valley, 0.06 eV lower). Here k is in the reciprocal axes of the conventional cell. Valleys with a barrier of under 15 meV between them count as one. Where two bands cross, the interpolation can make the crossing look like a valley.", "The sums count the calculated bands' states within 1.2 eV of the band edges, with BoltzTraP2's limit on the Fermi function's argument (fd._FD_XMAX) set to 60. For the second set, our script finds the mean squared velocity at each energy in bins of 0.005 meV, on up to eight randomly shifted k-meshes.", "BoltzTraP2 interpolated the bands from 312 k-points that symmetry leaves distinct, and misses further points near the edges by about 1 meV. The crystal's lattice planes lie up to 8.4 Å apart, so each k-point near a band edge was put on a line of 16 across the zone, at right angles to those planes. As a check, the sums were repeated with lines of half as many, and with a Fourier series that is smoother from one line to the next, each time with other random shifts. That changes the given tables of Seebeck coefficients and conductivities by 1% or less, with a coefficient's size taken as at least 86 μV/K and at most 500.", "The highest power factor is sought among the dopings of 10¹⁷ to 10²¹ per cm³ that give the coefficient the carriers' own sign, and leave the Fermi level within 0.5 eV of the gap. At 600 and 900 K it is still rising at one of those limits."]}, "run_times": {"this_property": ["r²SCAN single point, 2 runs (7 atoms): 3 s (49 k-points) and 6 s (196 k-points) on 4 vCPUs (AMD EPYC).", "r²SCAN single point with band energies, 2 runs (7 atoms, 49 k-points): 3 s (bands at 9 k-points) and 7 s (bands at 36 k-points) on 4 vCPUs (AMD EPYC).", "r²SCAN+SOC single point with band energies, 3 runs (7 atoms, 49 k-points): from 7 s (bands at 22 k-points) to 10 s (bands at 108 k-points) on 16 vCPUs (AMD EPYC), summing to 26 s.", "r²SCAN+SOC single point with band energies, 2 runs (7 atoms, 49 k-points): 6 s (bands at 5 k-points) and 7 s (bands at 2 k-points) on 4 vCPUs (AMD EPYC).", "Gaussian-process model of a hybrid's correction to the bands, 3 runs: 1 s each on 4 vCPUs (AMD EPYC), summing to 3 s.", "HSE06+SOC single point with band energies, 2 runs (7 atoms, 25 k-points, light settings): 63 s (bands at 20 k-points) and 89 s (bands at 28 k-points) on 16 vCPUs (AMD EPYC).", "r²SCAN+SOC single point with band energies (7 atoms, 49 k-points, bands at 194 k-points): 41 s on 16 vCPUs (Intel Xeon).", "BoltzTraP2, band interpolation and Boltzmann transport, 3 runs (7 atoms, 6 bands): from 6 s to 8 s (both of those: 312 irreducible k-points) on 4 vCPUs (AMD EPYC), summing to 21 s.", "BoltzTraP2, band interpolation and search for valleys (7 atoms, 6 bands, 124 irreducible k-points): 3 s on 4 vCPUs (AMD EPYC).", "Together these used 62 vCPU-minutes."]}}